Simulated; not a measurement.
{"material": "amorphous Ga₄₆In₃₅Sn₁₉ oxide", "nominal_atomic_percent": {"Ga": 17.73, "In": 13.49, "O": 61.46, "Sn": 7.32}, "how_its_cells_were_made": "The learned potential PET-MAD-S 1.6 cooled 6 melts of about 98 atoms (starting temperature 2900 to 3900 K) at 65 to 86 K/ps, with its pressure corrected to DFT's, to 45% of their starting temperature, and then to 300 K in a few ps. VASP, in r²SCAN+rVV10 without spin, then relaxed each glass's atoms and volume at 0 K. Springs kept the hot anions from pairing. So fast a quench leaves more disorder than a real glass has, and the composition may really crystallise or unmix.", "cell": "Number 1 of 6. One cell's values scatter about the glass's.", "atoms_in_the_cell": {"Ga": 18, "In": 14, "O": 62, "Sn": 7}, "structure": {"method": "A learned potential's quench, last relaxed in r²SCAN+rVV10 by our DFT code.", "cubic_cell_side_angstrom": 10.889, "positions_angstrom": {"Ga": [[3.62, 6.68, 8.46], [3.04, 4.23, 10.45], [0.95, 7.01, 7.61], [8.52, 10.14, 3.83], [5.1, 9.68, 9.22], [5.93, 1.85, 10.34], [1.09, 2.14, 6.24], [2.88, 4.35, 7.07], [10.87, 4.81, 5.87], [6.19, 7.59, 7.15], [8.25, 10.41, 10.03], [7.42, 4.92, 9.8], [1.55, 6.98, 0.12], [3.38, 9.47, 6.51], [10.73, 7.08, 2.81], [5.76, 1.01, 2.97], [7.66, 4.99, 6.8], [0.53, 2.82, 3.07]], "In": [[2.08, 7.43, 4.83], [0.47, 9.97, 8.09], [8.72, 7.45, 9.1], [4.93, 7.21, 0.75], [10.75, 9.67, 1.68], [3.52, 10.44, 1.02], [3.32, 2.7, 4.27], [10.74, 4.49, 9.69], [7.85, 7.36, 1.7], [0.66, 10.46, 4.62], [5.86, 2.35, 6.45], [0.75, 1.37, 10.84], [5.13, 8.91, 4.04], [5.29, 5.28, 4.74]], "O": [[10.33, 2.82, 6.64], [5.19, 2.16, 8.5], [5.04, 1.53, 4.62], [2.59, 2.48, 10.39], [7.97, 3.7, 8.23], [9.52, 10.14, 5.47], [4.2, 4.94, 0.84], [7.64, 1.28, 6.78], [3.66, 4.84, 8.84], [1.82, 8.65, 7.06], [2.17, 3.47, 2.58], [2.9, 9.48, 4.73], [2.43, 2.51, 7.52], [7.62, 1.17, 10.72], [3.85, 6.63, 3.92], [10.57, 8.09, 8.53], [9.08, 5.36, 5.7], [4.63, 10.48, 2.71], [6.96, 9.87, 4.91], [4.32, 3.78, 5.98], [10.31, 2.49, 9.55], [4.33, 8.94, 10.74], [1.08, 0.3, 6.53], [0.1, 7.67, 0.97], [10.04, 0.36, 3.08], [7.94, 3.22, 2.29], [7.49, 0.45, 2.71], [9.8, 0.06, 0.29], [7.89, 8.31, 7.29], [8.12, 8.66, 10.67], [1.59, 10.87, 1.38], [6.41, 3.64, 10.61], [1.42, 1.62, 4.32], [10.59, 2.5, 1.43], [9.23, 6.06, 2.69], [4.51, 4.11, 3.21], [1.23, 6.0, 3.33], [6.46, 6.24, 6.01], [4.02, 10.52, 7.87], [0.65, 8.65, 3.53], [1.68, 3.94, 5.61], [7.21, 6.09, 8.38], [9.13, 5.61, 10.2], [0.45, 6.67, 5.82], [5.96, 8.0, 2.37], [5.42, 2.13, 1.51], [4.94, 8.54, 6.1], [4.57, 0.52, 10.33], [1.68, 0.17, 9.39], [6.75, 5.37, 3.11], [1.43, 5.08, 0.07], [2.91, 7.13, 1.36], [6.79, 10.25, 8.75], [10.29, 3.77, 4.12], [0.55, 5.15, 7.88], [2.99, 6.25, 6.78], [6.68, 6.07, 0.44], [7.05, 3.77, 5.38], [2.1, 7.28, 9.31], [9.01, 8.78, 2.65], [5.07, 7.77, 8.64], [9.34, 10.88, 8.38]], "Sn": [[2.92, 5.37, 2.5], [3.32, 1.31, 8.83], [7.92, 10.18, 6.73], [8.82, 1.47, 1.6], [9.11, 2.07, 7.98], [6.03, 4.08, 1.68], [8.47, 4.53, 3.86]]}}, "density": {"method": "The volume that VASP's r²SCAN+rVV10 gave after the learned potential's quench.", "known_error": "It was 4% from the measured density (root mean square) in 45 oxide glasses and dense films.", "g_per_cm3": 6.03}, "thermal_conductivity": {"method": "Calculated by the harmonic theory of Allen and Feldman, in r²SCAN+rVV10 without spin, by our plane-wave PAW DFT code. That relaxed the cell's atoms again at its volume, to 0.003 eV/Å, and found its force constants by perturbation theory, at 500 eV and Γ. They were interpolated to 4×4×4 wavevectors, with the long-ranged forces of the Born charges. A mode's diffusivity sums its couplings to the others by the heat flux, and we gave that sum's delta function a Gaussian's standard deviation of 1.1 meV, which is four spacings of the lower half of the modes. The modes have Bose–Einstein statistics, and the structure is frozen at every temperature. Anharmonicity, the long free paths of sound waves, any electrons' heat and a film's interfaces are left out.", "known_error": "It usually reads low, and it failed its check on films. For about 55 bulk oxide glasses at room temperature, it gave a median 0.8 of the measured value, and 0.65 to 1.1 for eight in ten. About a quarter of those were measured as diffusivities, which we multiplied by our own heat capacities. For 19 oxide and nitride films the median was 0.8 too, but that range was 0.5 to 1.6, and it predicted the changes between one laboratory's films no better than assuming none. In–Zn and In–Ga–Zn oxides read 0.45 to 0.75, and no oxide of Hf or Zr could be checked. Other temperatures are nearly unchecked, and the cold values can be much lower still, as Si₃N₄'s was at 100 K.", "at_300_k_w_per_m_k": 0.795, "along_x_y_and_z_at_300_k_w_per_m_k": [0.817, 0.816, 0.752], "by_temperature_w_per_m_k": {"100 K": 0.438, "150 K": 0.581, "200 K": 0.679, "250 K": 0.747, "300 K": 0.795, "400 K": 0.853, "500 K": 0.885, "600 K": 0.904}}, "dielectric_response": {"method": "Perturbation theory in r²SCAN+rVV10 by our DFT code, on a shifted 2×2×2 mesh, with the ions' part from the harmonic modes at Γ. One soft mode can dominate that part in a cell.", "known_error": "These weren't themselves checked against measurements. In 356 oxide cells both constants were a median 2% above those of a method in VASP, whose static constant erred by about 25% against measured oxides. That one was 1.6 to 1.8 times too high for five of nine films with much La or Zr, and only 0.4 to 0.6 of the four highest measured constants, those of Nb₂O₅, SrTa₂O₆, LaLuO₃ and a bismuth borate.", "electronic_dielectric_constant": 4.01, "static_dielectric_constant": 13.3, "mean_born_charges_e": {"Ga": 2.97, "In": 3.25, "O": -2.05, "Sn": 4.03}}, "run_times": ["r²SCAN+rVV10 relaxation, perturbation theory with a field and Allen–Feldman sums in our DFT code (101 atoms): 678 s on 16 vCPUs (AMD EPYC)."]}